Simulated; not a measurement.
{"formula": "Rb4KTl3Br8", "space_group": "R-3m", "property": "electric field gradients and quadrupole couplings", "method": {"name": "r²SCAN+rVV10", "program": "dft", "known_error": "In our tests on 74 crystals, 83 quadrupole couplings of various elements lay typically 10% from the measured ones, and within 25% four times in five, though small ones can be far off."}, "notes": ["The gradients are for atoms at rest. Vzz is the tensor's principal value of largest size. A coupling is the size of eQVzz/h, for the isotope's tabulated quadrupole moment Q (Stone, IAEA, INDC(NDS)-0833, 2021). A site's number counts its element's sites in the structure's order.", "Spin–orbit coupling is left out, which can move the gradients at and beside Tl. In our tests it moved some heavy elements' by next to nothing, and Bi's in Bi₂Se₃ by over half.", "We haven't compared a gradient at Tl with measurement, so the known error doesn't cover it.", "The remaining notes are on the crystal's structure and ground state.", "Without spin–orbit coupling, the gap in r²SCAN+rVV10 of a halide of Tl or Pb is typically about 10% too narrow.", "With spin–orbit coupling a gap in r²SCAN+rVV10 is usually too narrow, so it needn't be nearer the real one than the gap without."], "values": {"sites": {"Rb1": {"Vzz_1e21_V_per_m2": -0.6, "asymmetry": 0.0, "isotope": "87Rb", "quadrupole_coupling_size_MHz": 1.95, "highest_NQR_line_MHz": 0.973}, "Rb2": {"Vzz_1e21_V_per_m2": -0.66, "asymmetry": 0.24, "isotope": "87Rb", "quadrupole_coupling_size_MHz": 2.14, "highest_NQR_line_MHz": 1.08}, "K": {"Vzz_1e21_V_per_m2": 0.26, "asymmetry": 0.0, "isotope": "39K", "quadrupole_coupling_size_MHz": 0.386, "highest_NQR_line_MHz": 0.193}, "Tl": {"Vzz_1e21_V_per_m2": 1.03, "asymmetry": 0.65}, "Br1": {"Vzz_1e21_V_per_m2": 0.177, "asymmetry": 0.0, "Vzz_axis": "along c", "isotope": "79Br", "quadrupole_coupling_size_MHz": 1.32, "highest_NQR_line_MHz": 0.662}, "Br2": {"Vzz_1e21_V_per_m2": -1.96, "asymmetry": 0.09, "Vzz_axis": "along its bonds to K and Rb", "isotope": "79Br", "quadrupole_coupling_size_MHz": 14.6, "highest_NQR_line_MHz": 7.32}}}, "structure": {"cell": {"a": 9.511, "c": 23.224}, "sites": [["Rb", "3a", 0, 0, 0], ["Rb", "9e", 0.5, 0, 0], ["K", "3b", 0, 0, 0.5], ["Tl", "9d", 0.5, 0, 0.5], ["Br", "6c", 0, 0, 0.2478], ["Br", "18h", 0.1653, 0.8347, 0.5802]], "relaxed_in": "r²SCAN+rVV10", "starting_structure": "a calculated one from the Alexandria database"}, "ground_state": {"method": "r²SCAN+rVV10", "program": "dft", "energy_above_hull_meV_per_atom": 18, "magnetic_order": "none"}, "notes_on_the_results": {"notes": ["By Löwdin's projections, Br1's p orbital along the axis of Vzz holds 1.86 electrons, and the two across it 1.86 each on average; Br2's p orbital along the axis of Vzz holds 1.92 electrons, and the two across it 1.86 each on average. These counts move charge from anions to cations, so they compare only between sites with like neighbours, and to about 0.03 electron. In our tests an imbalance of under 0.2 electron followed the gradient poorly."]}, "run_times": {"this_property": ["r²SCAN+rVV10 single point with electric field gradients (16 atoms, 4×4×4 k-mesh): 21 s on 4 vCPUs (AMD EPYC).", "r²SCAN+rVV10 single point (16 atoms, 4×4×4 k-mesh): 27 s on 4 vCPUs (AMD EPYC).", "Together these used 3.2 vCPU-minutes."]}}